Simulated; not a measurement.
{"formula": "LaCuSi", "space_group": "P-6m2", "property": "orbital make-up of the electronic states", "method": {"name": "r²SCAN, with Löwdin's projections of the states", "program": "our DFT code", "known_error": "In our tests on 61 crystals, our DFT code and VASP agreed within 0.05 eV on a centre and 1 point on a share nine times in ten, but another choice of orbitals often changes a share by 10 to 60% of itself, and typically moves a centre by 0.1 eV, or by 0.3 for an early metal's d and 0.7 for a metal's p."}, "notes": ["Our DFT code projects the states on free atoms' orbitals, made orthogonal by Löwdin's method, and our own script averages over energy, so counts and shares are approximate.", "A shell's centre is the mean energy of the middle 80% of its filled states, over all its element's atoms, and its marks are the means around their 10% and 90% points. Its count includes its share of the bonds, so a formally empty shell has one too.", "Energies are from the Fermi level, and states are counted down to −12 eV, or −17 for La 5d and Si 3p. A shell may have gaps between its marks, so its centre is a mean and needn't be a level. Weight in a distant band can pull a mark far out, and the centre too.", "Densities of states are of both spins, and are converged to about 5%, except beside narrow peaks and in dips. Those at the Fermi level are averaged over about 0.1 eV, so beside a steep edge they take in its tail.", "The rest of the states lies in shells that aren't named, such as most elements' outer s, or in no orbital, as between the atoms. Most metals' empty p shells aren't projected on, so their neighbours' counts and shares take in part of that weight.", "The d shell of La is wide enough to take in part of the neighbours' states, so its weight in the filled states and at the Fermi level can be too high.", "The f shell of La is empty in the free atom, so its count is mixed in from other states, and its weight in the filled states and at the Fermi level depends much on the projection."], "values": {"filled_shells": {"La 5d": {"electrons_per_atom": 2.1, "centre_eV": -2.4, "lower_mark_eV": -6.8, "upper_mark_eV": -0.5}, "La 4f": {"electrons_per_atom": 0.2, "centre_eV": -1.68, "lower_mark_eV": -4.6, "upper_mark_eV": -0.4}, "Cu 3d": {"electrons_per_atom": 9.7, "centre_eV": -3.41, "lower_mark_eV": -4.0, "upper_mark_eV": -2.6}, "Si 3p": {"electrons_per_atom": 3.3, "centre_eV": -2.18, "lower_mark_eV": -4.5, "upper_mark_eV": -0.6}}, "states_at_the_fermi_level_per_eV_per_atom": 0.51, "mean_states_per_eV_per_atom_in_ranges_from_the_fermi_level": {"−1.5 to 0 eV": 0.66, "−0.3 to 0 eV": 0.32, "0 to 0.3 eV": 1.01, "0 to 1.5 eV": 0.46}, "shares_at_the_fermi_level_percent": {"La 5d": 58, "Si 3p": 15, "Cu 3d": 4, "La 4f": 4, "the rest": 19}, "states_at_the_fermi_level_per_eV_per_atom_of_its_element": {"La 5d": 0.89, "La 4f": 0.056, "Cu 3d": 0.067, "Si 3p": 0.24}}, "structure": {"cell": {"a": 4.173, "c": 4.263}, "sites": [["La", "1a", 0, 0, 0], ["Cu", "1d", "1/3", "2/3", 0.5], ["Si", "1f", "2/3", "1/3", 0.5]], "relaxed_in": "r²SCAN", "starting_structure": "a calculated one from the Materials Project"}, "ground_state": {"method": "r²SCAN", "program": "our DFT code", "energy_above_hull_meV_per_atom": 12, "magnetic_order": "none"}, "notes_on_the_results": {"notes": ["Within 1.5 eV of the Fermi level the density of states, per eV and atom and averaged over about 0.1 eV, is highest (1.17) at −0.75 eV. It stays above half of that from −1.88 to −0.53 eV, which reaches beyond those 1.5 eV. Within 1.5 eV of the Fermi level it is lowest (0.087) at +1.25 eV.", "The remaining notes are on the crystal's structure and ground state.", "The crystal lies 12 meV per atom above another structure of this formula, a measured one (COD 1542213) in space group P6_3/mmc."]}, "run_times": {"this_property": ["Our DFT code, r²SCAN single point with density of states (3 atoms, 800 k-points, 5,184-point k-mesh for the density of states): 23 s on 4 vCPUs (AMD EPYC)."]}}